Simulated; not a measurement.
{"formula": "C13H14Cl2F6N3P", "space_group": "P-1", "property": "Bader charges", "method": {"name": "r²SCAN+rVV10, with Bader's analysis of the density", "program": "our DFT code", "known_error": "In our tests on over 100 crystals, our DFT code's and VASP's mean charges of an element differed by 0.01 e in the median, and by about 0.3 e at most, in perchlorates, where our DFT code's match a calculation with all the electrons."}, "notes": ["Sites are numbered by element in the order of the structure's list, and are given only where an element's atoms differ by 0.05 e or more.", "A Bader charge is not an oxidation state: in a salt it's usually smaller, and in an alloy it also counts how the atoms share the space.", "Our own script averages the atoms' charges, and gives any maximum of the density on a bond between two like atoms of a non-metal or metalloid to those atoms.", "The remaining notes are on the crystal's structure and ground state.", "In a crystal of molecules, the gap in r²SCAN+rVV10 was typically 35 to 45% narrower than by G₀W₀ in our tests."], "structure": {"cell": {"a": 8.161, "b": 9.78, "c": 10.844, "alpha": 79.88, "beta": 76.77, "gamma": 69.75}, "sites": [["C", "2i", 0.0021, 0.3248, 0.0976], ["C", "2i", 0.0512, 0.6294, 0.6815], ["C", "2i", 0.0917, 0.2481, 0.3392], ["C", "2i", 0.0957, 0.5937, 0.8021], ["C", "2i", 0.1456, 0.2027, 0.1213], ["C", "2i", 0.1933, 0.1601, 0.2419], ["C", "2i", 0.2578, 0.8743, 0.7815], ["C", "2i", 0.2615, 0.8808, 0.6546], ["C", "2i", 0.3416, 0.0291, 0.2668], ["C", "2i", 0.4495, 0.7065, 0.9358], ["C", "2i", 0.4684, 0.1445, 0.6116], ["C", "2i", 0.4705, 0.7358, 0.4764], ["C", "2i", 0.4946, 0.6985, 0.704], ["H", "2i", 0.0333, 0.6467, 0.9961], ["H", "2i", 0.1269, 0.5627, 0.6053], ["H", "2i", 0.1267, 0.2169, 0.4331], ["H", "2i", 0.1638, 0.9399, 0.8527], ["H", "2i", 0.1735, 0.9539, 0.594], ["H", "2i", 0.3573, 0.6513, 0.992], ["H", "2i", 0.3714, 0.1216, 0.5705], ["H", "2i", 0.362, 0.7185, 0.4453], ["H", "2i", 0.3856, 0.3944, 0.303], ["H", "2i", 0.402, 0.1878, 0.7032], ["H", "2i", 0.4144, 0.966, 0.186], ["H", "2i", 0.4187, 0.3664, 0.5238], ["H", "2i", 0.4157, 0.3695, 0.0754], ["H", "2i", 0.4402, 0.7983, 0.9839], ["P", "2i", 0.1306, 0.7114, 0.2663], ["N", "2i", 0.3839, 0.9887, 0.3765], ["N", "2i", 0.4043, 0.7598, 0.81], ["N", "2i", 0.4103, 0.7704, 0.6084], ["Cl", "2i", 0.2642, 0.1023, 0.9939], ["Cl", "2i", 0.2824, 0.4471, 0.8268], ["F", "2i", 0.0682, 0.2963, 0.693], ["F", "2i", 0.0758, 0.8324, 0.1484], ["F", "2i", 0.0813, 0.8385, 0.3585], ["F", "2i", 0.1835, 0.5811, 0.1751], ["F", "2i", 0.1901, 0.5871, 0.3837], ["F", "2i", 0.3322, 0.717, 0.2267]], "relaxed_in": "r²SCAN+rVV10", "starting_structure": "a measured one from the Crystallography Open Database"}, "values": {"mean_charges_e": {"C": 0.3, "H": 0.11, "P": 3.99, "N": -1.31, "Cl": -0.23, "F": -0.83}, "charges_of_unlike_sites_e": {"C1": 0.06, "C2": 0.04, "C3": -0.02, "C4": 0.05, "C5": 0.04, "C6": 0.02, "C7": 0.4, "C8": 0.42, "C9": 0.76, "C10": 0.31, "C11": 0.37, "C12": 0.34, "C13": 1.08, "H1": 0.13, "H2": 0.11, "H3": 0.11, "H4": 0.17, "H5": 0.18, "H6": 0.1, "H7": 0.07, "H8": 0.1, "H9": 0.21, "H10": 0.05, "H11": 0.07, "H12": 0.06, "H13": 0.08, "H14": 0.08, "N1": -1.24, "N2": -1.35, "N3": -1.34}, "mean_basin_volumes_Å3": {"C": 9.5, "H": 5.9, "P": 2.2, "N": 12.1, "Cl": 28.0, "F": 14.8}}, "ground_state": {"method": "r²SCAN+rVV10", "program": "our DFT code", "energy_above_hull_meV_per_atom": 230, "magnetic_order": "none"}, "notes_on_the_results": {"notes": ["The remaining notes are on the crystal's structure and ground state.", "Its volume ends 6% smaller than in the measured structure from which it began. The calculation leaves out thermal and zero-point expansion."]}, "run_times": {"this_property": ["Our DFT code, r²SCAN+rVV10 single point with Bader charges (78 atoms, 60 k-points): 2.2 min on 16 vCPUs (Intel Xeon)."]}}